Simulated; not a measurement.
{"formula": "Sc5Co2PdIn2", "space_group": "P4/mbm", "property": "relaxed structure and formation energy", "method": {"name": "r²SCAN", "program": "dft", "known_error": "On magnetic metals in our tests, it missed measured formation enthalpies by 0.08 eV per atom and volumes by 2% on average. Its competing phases and elements may have used any of our builds. Put on one zero, their energies agreed within 0.13 meV per atom in nine of ten, but about one magnetic run in fifty ended in another state."}, "notes": ["A learned potential took the relaxation's first steps, and DFT finished it. No distortion of lower symmetry was looked for, except any that an order of spins or orbitals brings, so the crystal may be unstable against one.", "The hull is built from a list of measured and predicted phases of these elements, in the same method. Most of those were relaxed by a learned potential and then loosely by DFT, which in a few left the potential's cell as it was.", "In our tests the cohesive energies of 22 transition metals missed by 0.4 eV per atom on average, and a compound carries its elements' errors in proportion.", "The states at the Fermi level are averaged over about 0.1 eV.", "A label such as Sc1 counts that element's sites, in the structure's order.", "Our list of phases has no other structure of this formula, so none was compared.", "r²SCAN puts the magnetic metals Cr, Fe and Co too low in energy beside many of their compounds, so one that has been made can seem unstable, most of all where that element is among its competing phases. In our tests, the formation energies of CoSb, Co₂P, Zr₂Co, HfCo₂, FeGe, FeSi and Cr₃Si lay about 0.1 to 0.2 eV per atom above measured ones, but those of Pt's alloys with Cr or Fe (CrPt₃, FePt, FePt₃ and Fe₃Pt) lay about as far below.", "r²SCAN can give a metal moments that are too large, or that the real one lacks, and can choose the wrong order."], "caution": "Some of these results are doubtful; see the notes after them.", "structure": {"cell": {"a": 10.863, "c": 3.247}, "sites": [["Sc", "2c", 0, 0.5, 0.5], ["Sc", "8j", 0.071, 0.2027, 0.5], ["Co", "4g", 0.3676, 0.8676, 0], ["Pd", "2a", 0, 0, 0], ["In", "4g", 0.1738, 0.6738, 0]], "relaxed_in": "r²SCAN", "before_relaxation": {"source": "a calculated one from the Alexandria database", "space_group": "P4/mbm", "cell": {"a": 10.83, "c": 3.292}, "sites": [["Sc", "2c", 0, 0.5, 0.5], ["Sc", "8j", 0.0722, 0.2039, 0.5], ["Co", "4g", 0.3673, 0.8673, 0], ["Pd", "2a", 0, 0, 0], ["In", "4g", 0.1732, 0.6732, 0]]}}, "values": {"formation_energy_eV_per_atom": -0.445, "energy_above_hull_meV_per_atom": 114, "cohesive_energy_eV_per_atom": 4.29, "band_gap_eV": 0.0, "states_at_fermi_level_per_eV_per_atom": 0.56, "unenhanced_sommerfeld_coefficient_mJ_per_K2_per_mol_of_atoms": 1.33, "density_g_per_cm3": 5.88, "volume_Å3_per_atom": 19.16, "magnetic_order": "antiferromagnetic", "kind_of_order_is_decided_in_this_method": false, "net_moment_μB_per_formula_unit": 0.0, "dimensions_of_bonding": 3, "is_polar": false, "nearest_neighbours_Å": {"Sc–Co": 2.51, "Sc–Pd": 2.84, "Co–In": 2.98}, "neighbours": {"Sc1": "4 Co at 2.60 Å, 4 In at 3.12 Å and 6 Sc (2 at 3.25 and 4 at 3.32 Å)", "Sc2": "2 Co at 2.51 Å (81° apart), 2 Pd at 2.84 Å, 4 In (2 at 3.23 and 2 at 3.39 Å) and 5 Sc (2 at 3.25, 2 at 3.30 and 1 at 3.32 Å)", "Co": "6 Sc (4 at 2.51 and 2 at 2.60 Å), 3 In (1 at 2.98 and 2 at 3.36 Å) and 2 Co at 3.25 Å", "Pd": "8 Sc at 2.84 Å and 2 Pd at 3.25 Å", "In": "3 Co (1 at 2.98 and 2 at 3.36 Å), 10 Sc (2 at 3.12, 4 at 3.23 and 4 at 3.39 Å) and 2 In at 3.25 Å"}, "lowest_mixture_of_other_formulas": [{"formula": "Sc2CoIn", "space_group": "P4/mmm", "share_of_atoms": 0.514, "formation_energy_eV_per_atom": -0.466, "structure_is_from": "OQMD"}, {"formula": "Sc2CoPd", "space_group": "P4/mmm", "share_of_atoms": 0.286, "formation_energy_eV_per_atom": -0.637, "structure_is_from": "Alexandria"}, {"formula": "Sc5Pd2In4", "space_group": "Pbam", "share_of_atoms": 0.157, "formation_energy_eV_per_atom": -0.746, "structure_is_by_analogy": true}, {"formula": "Sc2In", "space_group": "P6_3/mmc", "share_of_atoms": 0.043, "formation_energy_eV_per_atom": -0.477, "structure_is_from": "the Materials Project"}], "energy_above_that_mixture_meV_per_atom": 114}, "notes_on_the_results": {"notes": ["The formation energy is relative to hcp Sc (ferromagnetic in r²SCAN, unlike the real metal; the moments lower that metal by about 40 meV per Sc atom), ferromagnetic fcc Co (lower in r²SCAN than its usual form), fcc Pd (ferromagnetic in r²SCAN, unlike the real metal; the moments lower that metal by about 10 meV per Pd atom) and tetragonal In.", "The magnetic order is undecided, since the lowest states are too close to rank with confidence."]}, "run_times": {"relaxation_and_ground_state": ["The learned potential PET-OMat, first guess at the structure, which DFT may not use (20 atoms): 10 s on 4 vCPUs (AMD EPYC).", "r²SCAN single point, 2 runs (20 atoms): 23 s (32 k-points, spin-polarised) and 27 s (108 k-points, light settings) on 4 vCPUs (Intel Xeon).", "r²SCAN single point, 11 runs (spin-polarised): from 17 s (20 atoms, 96 k-points, light settings) to 1.8 min (40 atoms, 54 k-points, light settings) on 16 vCPUs, summing to 9.0 min.", "r²SCAN relaxation (20 atoms, 108 k-points, spin-polarised, 5 steps): 38 s on 16 vCPUs (Intel Xeon).", "r²SCAN single point, 3 runs (40 atoms, 54 k-points, spin-polarised, light settings): 1.9 to 7.0 min each on 16 vCPUs, summing to 14 min.", "r²SCAN single point with band energies (20 atoms, 256 k-points, bands at 134 k-points, spin-polarised): 51 s on 16 vCPUs (AMD EPYC).", "Together these used 6.6 vCPU-hours."]}}